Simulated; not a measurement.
{"molecule": "HfCl2Br", "what": "The cross section and rate for the ionisation of bromodichlorohafnium by electrons, with its polarisability, in the gas", "formula": "BrCl2Hf", "about": "Each species is calculated as one molecule in vacuum, in its lowest form found. Molecules are chosen to fill series, and some have never been made.", "series": ["The ions of MCl2Br, in the gas", "The ions of HfBrX2, in the gas", "The ions of HfCl2X, in the gas", "The ions of HfClₙBr, in the gas", "The ions of HfCl₃₋ₙBrₙ, in the gas", "The ions of HfCl2Brₙ, in the gas"], "method": {"structure": "The lowest form found of the neutral, a doublet, from starts that the learned potential OrbMol-v2 proposed. It was relaxed in ωB97X-D3(BJ), in PySCF.", "cross_section": "The binary-encounter-Bethe (BEB) model of Kim and Rudd (Phys. Rev. A 50, 3954), a formula with no fitted constant, on the binding and kinetic energies of Hartree–Fock orbitals from PySCF 2.15.1. Those are in def2-TZVP. The level with the largest share (100%) of the orbital that ωB97X-D3(BJ)'s ion lacks is moved to ωB97M-V's vertical ionisation energy, as is any that lies above that, and the others keep Hartree–Fock's energies, which are often too deep. The rates depend strongly on those levels, so they're rougher than the peak. It's the total over all the ions that a collision gives, but leaves out excitation followed by autoionisation. Orbitals of like energies are listed together. Atoms beyond Ne have that basis uncontracted, and SBKJC core potentials, after Huo and Kim (Chem. Phys. Lett. 319, 576). Ionisation from those cores is left out.", "on_G₀W₀'s_levels": "The same sum, on ωB97X-D3(BJ)'s orbitals in that basis, with their binding energies from PySCF's G₀W₀ (density-fitted, by analytic continuation), and with no level moved. Each estimates a band of the photoelectron spectrum, without spin–orbit coupling, though beyond about 20 eV a real band often breaks up into satellites. Levels that DFT puts deeper than 40 eV only keep DFT's energies, and are marked so. A level's make-up is Löwdin's, in the free atoms' orbitals. Each spin has levels of its own, which only roughly stand for the ion's multiplets.", "dipole_and_polarisability": "ωB97M-V without its VV10 term, in PySCF, with all electrons in x2c-TZVPPall and diffuse functions. The polarisability is the electronic part alone, from the dipole in small static fields."}, "checks_against_measurements": ["On 1 measured peak cross section of a transition metal's compound, BEB on Hartree–Fock's levels is off by 0.30 Å² (2.0%), but that is too few to judge. BEB on G₀W₀'s levels is off by 9.7%.", "The rates, and the cross sections away from the peak, aren't checked.", "On 23 measured first photoelectron bands of transition metals' compounds (mostly closed shells), G₀W₀ is off by a mean of 0.25 eV (2.6%) and at most 0.7 eV, which passes the limit of 5% that was set beforehand. Their deeper levels aren't checked.", "On 16 measured polarisabilities (of hydrides, halides, three metallocenes and OsO4), ωB97M-V is off by a mean of 0.31 Å³ (3.6%), which passes the limit of 6% that was set beforehand, as do its trends. It had no case like this one, so this counts as unchecked."], "vertical_ionisation_energy_eV": {"ωB97M-V": 7.97, "PBE0-D3(BJ)": 7.97, "r²SCAN-D4": 8.01, "B2GP-PLYP-D3(BJ)": 7.91, "CCSD(T)": 7.93}, "Hartree–Fock_orbitals_[binding_eV,kinetic_eV,electrons]": [[9.2, 27.4, 1, "moved to the ionisation energy"], [12.0, 17.7, 4], [13.0, 22.1, 5], [13.3, 22.2, 3], [13.7, 21.4, 2], [14.2, 25.8, 2], [14.9, 23.5, 2], [28.1, 14.3, 2], [29.5, 15.7, 4], [45.4, 44.6, 1], [46.7, 42.8, 5], [83.2, 33.1, 2]], "BEB_cross_section_Å²": {"8 eV": 0.00395, "10 eV": 0.26, "12 eV": 0.502, "15 eV": 2.23, "20 eV": 5.92, "30 eV": 10.3, "50 eV": 13.4, "70 eV": 13.8, "100 eV": 13.2, "200 eV": 10.1, "500 eV": 5.79, "1000 eV": 3.47}, "its_peak": {"eV": 67, "Å²": 13.8}, "BEB_rate_coefficient_for_Maxwellian_electrons_m³_per_s": {"kT = 2 eV": {"value": 4.3e-16, "with_the_methods'_highest_and_lowest_ionisation_energies": [4.2e-16, 4.4e-16]}, "kT = 3 eV": {"value": 3.3e-15, "with_the_methods'_highest_and_lowest_ionisation_energies": [3.2e-15, 3.3e-15]}, "kT = 5 eV": {"value": 2.1e-14, "with_the_methods'_highest_and_lowest_ionisation_energies": [2.1e-14, 2.1e-14]}, "kT = 10 eV": {"value": 1e-13, "with_the_methods'_highest_and_lowest_ionisation_energies": [1e-13, 1e-13]}}, "on_G₀W₀'s_levels": {"G₀W₀_levels_[binding_eV,kinetic_eV,electrons,make-up]": [[8.0, 26.8, 1, "68% Hf 5d, 28% Hf 6s"], [11.5, 18.2, 4, "86% Br 4p"], [12.3, 22.3, 2, "50% Br 4p, 46% Cl 3p"], [12.4, 22.5, 4, "90% Cl 3p"], [12.6, 22.5, 2, "88% Cl 3p"], [12.9, 21.8, 2, "52% Cl 3p, 26% Br 4p"], [13.3, 25.9, 2, "80% Cl 3p"], [14.0, 23.3, 2, "74% Cl 3p"], [23.9, 14.6, 2, "88% Br 4s"], [24.9, 15.7, 4, "88% Cl 3s"], [42.2, 43.3, 3, "98% Hf 5p", "DFT's"], [42.7, 43.0, 3, "98% Hf 5p", "DFT's"], [74.8, 33.6, 2, "99% Hf 5s", "DFT's"]], "BEB_cross_section_Å²": {"8 eV": 0.00264, "10 eV": 0.261, "12 eV": 0.626, "15 eV": 3.0, "20 eV": 7.0, "30 eV": 11.7, "50 eV": 15.0, "70 eV": 15.3, "100 eV": 14.5, "200 eV": 11.0, "500 eV": 6.28, "1000 eV": 3.75}, "its_peak": {"eV": 64, "Å²": 15.4}, "BEB_rate_coefficient_for_Maxwellian_electrons_m³_per_s": {"kT = 2 eV": 5.2e-16, "kT = 3 eV": 4e-15, "kT = 5 eV": 2.5e-14, "kT = 10 eV": 1.2e-13}, "agreement": "Its first level, at 7.98 eV, is within 1% of ωB97M-V's vertical ionisation energy without its spin–orbit shift. Its peak is 11% above that on Hartree–Fock's levels, and its rate at kT = 3 eV is 22% above theirs."}, "in_ωB97M-V": {"dipole_moment_D": 0.08, "mean_polarisability_Å³": 13.7}, "atoms_in_ωB97X-D3(BJ)_Å": "Hf 0.000 0.000 0.000; Cl -0.441 1.131 -1.982; Cl -1.666 -0.178 1.611; Br 2.225 -1.003 0.388", "run_times": ["ωB97X-D3(BJ) relaxations of a neutral species, with its vibrations, and its single points in four functionals and with spin–orbit coupling, and its ions at that structure, its Hartree–Fock orbitals and its dipole in small fields, in PySCF (4 atoms): 387 s on 8 vCPUs (AMD EPYC).", "ωB97X-D3(BJ) single points of a neutral and its cation, with the neutral's Hartree–Fock orbitals and G0W0 levels, in PySCF (4 atoms): 57 s on 4 vCPUs (AMD EPYC)."]}